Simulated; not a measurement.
{"formula": "Ba3MgGa4", "space_group": "Pmmn", "property": "plasma frequency and Fermi velocity", "method": {"name": "r²SCAN", "program": "The DFT code and BoltzTraP2 26.3.1", "known_error": "In our tests on 28 metals, its plasma frequencies missed the measured ones by 13% in the median and were mostly too high, most of all in the magnets Fe and FeSn, at 1.7 and 2.6 times the measured."}, "notes": ["BoltzTraP2 interpolated the bands from 1331 irreducible k-points. The sums over the Fermi surface are at 300 K, without spin–orbit coupling. The plasma frequency is Drude's, unscreened. All electrons are taken to have one mean free path λ, which isn't calculated. Correlations that make electrons heavier are left out."], "values": {"plasma_frequency_eV": 1.52, "rms_fermi_velocity_1e5_m_per_s": 2.53, "resistivity_times_mean_free_path_1e-16_ohm_m2": 68.8, "lowest_plasma_frequency_eV": 0.86, "highest_plasma_frequency_eV": 1.89, "resistivity_times_mean_free_path_along_best_axis_1e-16_ohm_m2": 51.6, "resistivity_times_mean_free_path_along_worst_axis_1e-16_ohm_m2": 115}, "structure": {"origin_choice": 2, "cell": {"a": 6.278, "b": 12.783, "c": 6.202}, "sites": [["Ba", "2a", 0.25, 0.25, 0.0562], ["Ba", "4e", 0.25, 0.0094, 0.6876], ["Mg", "2b", 0.25, 0.75, 0.7858], ["Ga", "4e", 0.25, 0.6418, 0.1923], ["Ga", "4f", 0.0182, 0.25, 0.5553]], "relaxed_in": "r²SCAN", "starting_structure": "a calculated one from the Alexandria database"}, "ground_state": {"method": "r²SCAN", "program": "dft", "energy_above_hull_meV_per_atom": 91, "magnetic_order": "none"}, "notes_on_the_results": {"notes": ["The plasma frequency is 1.89 eV along c, 1.63 along a and 0.86 along b, with a root mean square of 1.52. On their own k-mesh, these sums have 0.43 states per eV and atom at the Fermi level.", "The resistivity times λ is 51.6 × 10⁻¹⁶ Ω m² along c, 64.3 along a and 115 along b, with a harmonic mean of 68.8."]}, "run_times": {"this_property": ["r²SCAN single point with band energies, 9 runs (16 atoms, 100 k-points): from 25 s (bands at 512 k-points) to 3.0 min (bands at 1,331 k-points) on 16 vCPUs, summing to 10 min.", "BoltzTraP2, band interpolation and Boltzmann transport, 5 runs (16 atoms, 6 bands): from 2 s (36 irreducible k-points) to 10 s (1,331 irreducible k-points) on 4 vCPUs (AMD EPYC), summing to 19 s.", "Together these used 2.7 vCPU-hours."]}}